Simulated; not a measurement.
{"formula": "ZnReF6", "space_group": "R-3", "property": "relaxed structure and formation energy", "method": {"name": "r²SCAN", "program": "dft", "known_error": "On oxides and halides in our tests, it missed measured formation enthalpies by 0.07 eV per atom and volumes by 1% on average. Its competing phases and elements may have used any of our builds. Put on one zero, their energies agreed within 0.13 meV per atom in nine of ten, but about one magnetic run in fifty ended in another state."}, "notes": ["A learned potential took the relaxation's first steps, and DFT finished it. No distortion of lower symmetry was looked for, except any that an order of spins or orbitals brings, so the crystal may be unstable against one.", "The values with spin–orbit coupling rest on a further run, with no atom moved and the spins started along c. All the others leave it out.", "The hull is built from a list of measured and predicted phases of these elements, in the same method. Most of those were relaxed by a learned potential and then loosely by DFT, which in a few left the potential's cell as it was.", "In our tests the cohesive energies of 22 transition metals missed by 0.4 eV per atom on average, and a compound carries its elements' errors in proportion.", "The formation energy is relative to hcp Zn, hcp Re and F₂ molecules.", "Our list of phases has no other structure of this formula, so none was compared.", "Its gap is called direct or indirect in the zone of the magnetic cell, which is twice as large as the crystal's primitive cell and folds its bands.", "With spin–orbit coupling a gap in r²SCAN is usually too narrow, so it needn't be nearer the real one than the gap without.", "The magnetic orders were compared without spin–orbit coupling, which is strong on Re, and can change which is lowest.", "r²SCAN can choose the wrong magnetic order, or give one to a crystal that really has none."], "caution": "Some of these results are doubtful; see the notes after them.", "structure": {"cell": {"a": 5.08, "c": 13.919}, "sites": [["Zn", "3a", 0, 0, 0], ["Re", "3b", 0, 0, 0.5], ["F", "18f", 0.0059, 0.3688, 0.2488]], "relaxed_in": "r²SCAN", "before_relaxation": {"source": "a calculated one, made by putting other elements into a structure from the Materials Project or the Crystallography Open Database and relaxing it with the learned potential PET-OMat", "space_group": "R-3", "cell": {"a": 5.3, "c": 14.029}, "sites": [["Zn", "3a", 0, 0, 0], ["Re", "3b", 0, 0, 0.5], ["F", "18f", 0.0075, 0.3881, 0.2487]]}}, "values": {"formation_energy_eV_per_atom": -2.426, "energy_above_hull_meV_per_atom": 0, "cohesive_energy_eV_per_atom": 4.21, "band_gap_eV": 2.55, "gap_is_direct": false, "least_direct_gap_eV": 2.58, "density_g_per_cm3": 5.85, "volume_Å3_per_atom": 12.96, "magnetic_order": "antiferromagnetic", "kind_of_order_is_decided_in_this_method": true, "net_moment_μB_per_formula_unit": 0.0, "formation_energy_with_spin_orbit_eV_per_atom": -2.418, "band_gap_with_spin_orbit_eV": 2.25, "dimensions_of_bonding": 3, "is_polar": false, "nearest_neighbours_Å": {"Re–F": 1.96, "Zn–F": 2.02}, "neighbours": {"Zn": "6 F at 2.02 Å [ZnF₆ octahedron]", "Re": "6 F at 1.96 Å [ReF₆ octahedron]", "F": "1 Re at 1.96 Å and 1 Zn at 2.02 Å (Re–F–Zn 140°)"}, "shortest_distances_of_other_pairs_Å": {"Zn–Re": 3.74}, "lowest_mixture_of_other_formulas": [{"formula": "ReF4", "space_group": "P-1", "share_of_atoms": 0.625, "formation_energy_eV_per_atom": -2.279, "structure_is_from": "our own calculations"}, {"formula": "ZnF2", "space_group": "P4_2/mnm", "share_of_atoms": 0.375, "formation_energy_eV_per_atom": -2.591, "structure_is_from": "the Materials Project"}], "energy_above_that_mixture_meV_per_atom": -30}, "notes_on_the_results": {"notes": ["Through its 6 F, Zn shares corners with 6 Re. Through its 6 F, Re shares corners with 6 Zn.", "The relaxed crystal is itself among the listed phases, one built by analogy with a form of ZnMnF₆.", "Without a U, the gap in r²SCAN of a compound with moments on an open d shell can be several times too narrow."]}, "run_times": {"relaxation_and_ground_state": ["r²SCAN single point, 8 runs: from 5 s (8 atoms, 4×4×4 k-mesh, light settings) to 20 s (8 atoms, 432 k-points, spin-polarised) on 4 vCPUs (Intel Xeon), summing to 1.7 min.", "r²SCAN single point (16 atoms, 256 k-points, spin-polarised): 25 s on 16 vCPUs (Intel Xeon).", "r²SCAN relaxation (8 atoms, 98 k-points, spin-polarised, 6 steps): 18 s on 4 vCPUs (Intel Xeon).", "r²SCAN single point with band energies, 3 runs (16 atoms, spin-polarised): from 9 s (32 k-points, bands at 11 k-points) to 43 s (256 k-points, bands at 132 k-points) on 16 vCPUs (Intel Xeon), summing to 92 s.", "r²SCAN+SOC single point with band energies, 2 runs (16 atoms, 32 k-points): 16 s (bands at 11 k-points) and 19 s (with a search for the band edges over many further k-points) on 16 vCPUs (Intel Xeon).", "Together these used 48 vCPU-minutes."]}}